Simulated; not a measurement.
{"formula": "LuOCl", "space_group": "R-3m", "property": "spin–orbit splittings at the band edges", "method": {"name": "r²SCAN with spin–orbit coupling", "program": "dft", "known_error": "In our tests on 11 semiconductors with no atom heavier than tellurium, r²SCAN's split-off energies were typically 5% under the measured ones (in Carrier and Wei, arXiv:cond-mat/0403409), while its gaps are usually too narrow, and its spin splittings have had only one test against measurement (Sakano et al., arXiv:1205.3005)."}, "notes": ["The bands, and so the gap, were made self-consistent with spin–orbit coupling, with no atom moved.", "The crystal has an inversion, which with time reversal keeps every level twofold, so no band's spins are split.", "r²SCAN puts lutetium's filled 4f level too high, so it may form the valence top here or mix into it, where a real crystal's doesn't.", "Coordinates of k are in the reciprocal axes of the conventional cell.", "The remaining notes are on the crystal's structure and ground state.", "The gap in r²SCAN+rVV10 is typically 20 to 30% too narrow, by our tests."], "structure": {"cell": {"a": 3.685, "c": 27.664}, "sites": [["Lu", "6c", 0, 0, 0.1161], ["O", "6c", 0, 0, 0.1968], ["Cl", "6c", 0, 0, 0.3875]], "relaxed_in": "r²SCAN+rVV10", "starting_structure": "a calculated one, made by putting other elements into a structure from the Materials Project or the Crystallography Open Database and relaxing it with the learned potential PET-OMat"}, "values": {"r²SCAN_gap_without_the_coupling_eV": 4.97, "r²SCAN_gap_with_the_coupling_eV": 4.92, "valence_top_at": "Γ", "conduction_bottom_at": "near k = (0.34, 0.33, 0.24)", "valence_spin_splitting_meV": 0, "valence_spin_splitting_coefficient_α_eV_Å": 0, "conduction_spin_splitting_meV": 0, "conduction_spin_splitting_coefficient_α_eV_Å": 0}, "ground_state": {"method": "r²SCAN+rVV10", "program": "dft", "energy_above_hull_meV_per_atom": 0, "magnetic_order": "none"}, "notes_on_the_results": {"notes": ["Without the coupling, neither edge is a threefold level that lies clear of the other bands, so no split-off energy is given."]}, "run_times": {"this_property": ["r²SCAN single point, 2 runs (6 atoms): 5 s (100 k-points) and 8 s (432 k-points) on 4 vCPUs (Intel Xeon).", "r²SCAN single point with band energies, 2 runs (6 atoms, 100 k-points): 7 s (bands at 32 k-points) and 8 s (bands at 81 k-points) on 4 vCPUs (Intel Xeon).", "r²SCAN+SOC single point with band energies (6 atoms, 100 k-points, with a search for the band edges over many further k-points): 8 s on 16 vCPUs (Intel Xeon).", "Together these used 4.0 vCPU-minutes."]}}